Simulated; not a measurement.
{"material": "anatase TiO₂ with 1 Ga for Ti and 1 Cl for O in 16 formula units, in the lowest arrangement found, stress-free", "wanted": "its permittivity, soft modes and gap, as a capacitor's dielectric", "series": ["anatase TiO₂ with 1 M for Ti and 1 Cl for O in 16 formula units, in the lowest arrangement found, stress-free: M changes", "anatase TiO₂ with 1 Ga for Ti in 16 formula units, made neutral, in the lowest arrangement found, stress-free: what makes it neutral changes", "anatase TiO₂ with n times 1 Ga for Ti and 1 Cl for O, in the lowest arrangement found, stress-free: the share changes"], "method": "Plane-wave PAW DFT in VASP 6.6.1 (a patched build, r10 and r13), at 0 K and without spin, in a neutral periodic cell, Ti₁₅GaO₃₁Cl. It has a cutoff of 600 eV, mostly the GW potentials, a correction for Pulay stress, and 4 k-points, moved a quarter of a step off Γ. The learned potential PET-MAD relaxed all 9 distinct arrangements of the added and missing atoms. It then searched for distortions from 196 shaken starts, and PBEsol relaxed its lowest 2 minima and went on from the lowest. The arrangements had two searches, of which the second and longer favoured symmetric ones, and replaced the first only if PBEsol put it 3 meV per formula unit lower. Each functional relaxed the atoms and the lattice itself, and went on downhill wherever a vibration at Γ was unstable, alone or with a strain, whose stiffness was taken from the learned potential. So only distortions with this cell's period were tried. Force constants are by central differences: along all 141 directions in PBEsol, and along the soft and polar ones (23 in r²SCAN+rVV10 and 32 in the LDA) in the others, with PBEsol's between the rest. Optical permittivities and Born charges are by perturbation theory, which VASP doesn't have for meta-GGAs. So each permittivity that is labelled r²SCAN+rVV10 has that functional's structure and forces, but PBEsol's optical part and Born charges on that structure. For fields of 1 MV/cm, the atoms are relaxed at fixed strain under the field's forces on their zero-field Born charges, with the symmetry that the field leaves. Gaps are on a finer mesh through Γ. A hybrid's is for the r²SCAN+rVV10 structure, as PBEsol's gap there plus the hybrid's change from it on a coarse mesh. The dielectric-dependent hybrid is PBE0 with its share of exact exchange set to 1 over PBEsol's mean optical permittivity there. In r²SCAN+rVV10 the force on an atom of Ga has a numerical ripple as it crosses the real-space grid. That was measured by sliding the whole crystal rigidly, at one k-point, and taken off the force constants, though some of it remains in the structure and in the values in a field. ", "definitions": "Permittivities are relative and at fixed strain, for one domain with classical ions at 0 K, and have no part from moving walls, hopping defects or carriers. a, b and c are the conventional axes of the ideal anatase structure, as this cell deforms them. Where it shears them, values along a, b and c are along the three perpendicular directions that lie nearest to them. A mean is a third of the trace. A numerical range is for every force constant being 0.1 eV/Å² stiffer or softer, and a permittivity is given as over a value where a direction that carries a dipole is too flat to resolve. The permittivity between two fields is the change in electric displacement over the change in field, each applied to the relaxed cell. An axis's soft mode is the lowest transverse vibration that gives at least a tenth of the ions' permittivity along it, or else the one that gives most. Where several give about a tenth, a slight change in the forces can change which that is. A negative frequency is an imaginary one. A polar distortion is one that allows a polarisation which the ions on their ideal sites wouldn't, and may be only a dopant's off-centring. Shifts are from the nearest ideal sites, less the anions' mean shift. Their polarisation has no part from the electrons, and includes that of the atoms that move around a dopant or vacancy, which isn't ferroelectricity. Space groups hold within 0.012 Å, and coordinations are Hoppe's effective ones. A cell's framework is the bonds of the cations on Ti's sites, up to 1.3 times each one's mean length. The cell counts as its phase while it keeps most of the ideal framework's bonds, gains few others, and keeps roughly its shape, so it may be tilted, distorted, or rebuilt around a dopant.", "known_errors": ["Against measurements, where the first method is judged by marks that were set beforehand. In these checks alone, a cell with any polar distortion counts as having a 1/ε of 0, since none of the measured crystals is ferroelectric.", "1/ε of rutile, anatase, SnO₂ and GeO₂ at room temperature, in r²SCAN+rVV10, PBEsol and the LDA: 7 values are off by a mean 27%, 31% and 21%, or with signs −23%, −31% and −19% (mark 20%). That misses.", "1/ε of rutile, titanates and BaZrO₃ under 50 K, in r²SCAN+rVV10, PBEsol and the LDA: 6 values are off by a mean 32%, 49% and 31%, or with signs −27%, −49% and −2.7% (mark 20%). That misses.", "1/ε between undoped oxides or their axes, in r²SCAN+rVV10, PBEsol and the LDA: 20 changes are off by 23%, 24% and 26% of their mean size (mark 50%); the sign is right in 20, 20 and 20 of 20 (mark 80%). That passes. Scored again afterwards, with each polar cell's own permittivity: 20 changes are off by 24%, 26% and 26% of their mean size; the sign is right in 20, 19 and 20 of 20.", "1/ε with doping or alloying, in rutile, perovskites and MgO, where Al in rutile has only a sign, in r²SCAN+rVV10, PBEsol and the LDA: 7 changes are off by 132%, 122% and 136% of their mean size (mark 50%); the sign is right in 8, 5 and 7 of 10 (mark 80%). That misses. Scored again afterwards, with each polar cell's own permittivity: 7 changes are off by 62%, 72% and 63% of their mean size; the sign is right in 8, 6 and 7 of 10.", "SrTiO₃'s permittivity between ±1 MV/cm at room temperature, from a fit that is probably extrapolated, and which of two directions in rutile a field lowers more, in r²SCAN+rVV10, PBEsol and the LDA: 1 value is off by 39%, 54% and 17%, or with signs 39%, 54% and 17% (mark 30%); the sign is right in 1, 1 and 1 of 1 (mark 100%). That misses.", "Undoped oxides' soft modes at room temperature, in r²SCAN+rVV10, PBEsol and the LDA: 11 values are off by a mean 17%, 27% and 15%, or with signs −14%, −27% and −9% (mark 15%). That misses.", "Undoped oxides' lattice constants at room temperature, in r²SCAN+rVV10, PBEsol and the LDA: 12 values are off by a mean 0.2%, 0.3% and 1.2%, or with signs −0.2%, −0.3% and −1.2% (mark 0.5%). That passes.", "Undoped oxides' optical permittivity, which for the first method is PBEsol's on its structure, in r²SCAN+rVV10, PBEsol and the LDA: 7 values are off by a mean 15%, 16% and 15%, or with signs 15%, 16% and 15% (mark 10%). That misses.", "Undoped oxides' gaps, mostly optical ones, in HSE06, the dielectric-dependent hybrid, r²SCAN+rVV10, PBEsol and the LDA: 18 values are off by a mean 8%, 6%, 29%, 42% and 40%, or with signs −2.6%, 3.0%, −29%, −42% and −40% (mark 10%); 11 changes are off by 38%, 20%, 38%, 48% and 43% of their mean size (mark 50%); the sign is right in 10, 11, 10, 9 and 10 of 11 (mark 80%). That passes.", "A ferroelectric cell's permittivity is that of one frozen domain. So a dopant or strain that makes it more polar can lower it here, and yet raise it at room temperature, by bringing the Curie point nearer. No such permittivity has a check against measurements.", "A finer k-mesh moved a soft mode's force constant by up to 0.1 eV/Å² in rutile, anatase and SrTiO₃, which is about 3% of a permittivity of 100, and 30% of one of 1,000. Equivalent axes can differ by as much. Four cases were repeated whole on finer meshes, which moved their gaps by under 1%.", "In the first 63 repeats in Quantum ESPRESSO, with other potentials, PBEsol's 1/ε differed by a median 3%. Soft crystals differed more: KTaO₃'s permittivity was about 330 here and 2,500 there, and BaO's 109 and 75.", "A doped cell is one arrangement, and not an average over them. So the arrangement, and the cell's shape, can decide the sign of a change, and of a trend with the share.", "The learned potential slightly favours polar forms. Of the first 135 cells that were searched again from another seed, two ended lower, by 1 and 4 meV per formula unit. "], "doubts": ["Some of these results are doubtful; see the notes after them."], "static_permittivity_along_a_b_c": {"r²SCAN+rVV10": [48.6, 58.3, 26.7], "PBEsol": [52.4, 62.5, 28.3], "LDA": [44.7, 53.6, 26.5]}, "mean_static_permittivity": {"r²SCAN+rVV10": 44.5, "PBEsol": 47.7, "LDA": 41.6}, "optical_permittivity_along_a_b_c": {"PBEsol on the r²SCAN+rVV10 structure": [6.64, 6.56, 6.08], "PBEsol": [6.62, 6.54, 6.07], "LDA": [6.67, 6.64, 6.1]}, "along b (the most polarisable axis in PBEsol)": {"static_permittivity's_numerical_range": {"r²SCAN+rVV10": [57.2, 59.6], "PBEsol": [61.1, 64.0], "LDA": [52.6, 54.8]}, "permittivity_between_fields_of_±1_MV_per_cm": {"r²SCAN+rVV10": 57.8, "PBEsol": 62.0, "LDA": 54.8}, "polarisation_gained_in_each_field_uC_per_cm2": {"r²SCAN+rVV10": [4.98, 5.08], "PBEsol": [5.33, 5.48], "LDA": [4.51, 5.01]}, "energy_stored_in_each_field_J_per_cm3": {"r²SCAN+rVV10": [2.47, 2.54], "PBEsol": [2.64, 2.74], "LDA": [2.23, 2.59]}}, "soft_mode_along_a_b_c_per_cm": {"r²SCAN+rVV10": [253, 243, 324], "PBEsol": [242, 232, 312], "LDA": [258, 244, 327]}, "its_share_of_the_ions'_permittivity": {"r²SCAN+rVV10": [0.16, 0.48, 0.2], "PBEsol": [0.23, 0.46, 0.24], "LDA": [0.35, 0.45, 0.12]}, "the_cell's_lowest_and_highest_optical_vibration_per_cm": {"PBEsol": [64, 836]}, "gap_eV": {"r²SCAN+rVV10": 2.57, "PBEsol": 2.18, "LDA": 2.14, "HSE06": 3.71, "dielectric-dependent hybrid": 3.58}, "dielectric-dependent_hybrid's_share_of_exact_exchange": 0.156, "space_group": {"r²SCAN+rVV10": "P1, with a polar distortion", "PBEsol": "P1, with a polar distortion", "LDA": "P1, with a polar distortion"}, "a_b_c_A": {"r²SCAN+rVV10": [3.759, 3.81, 9.687], "PBEsol": [3.757, 3.803, 9.723], "LDA": [3.73, 3.769, 9.619]}, "angles_deg": {"r²SCAN+rVV10": [89.9, 90.4, 90.1], "PBEsol": [89.9, 90.4, 90.1], "LDA": [89.9, 90.4, 90.1]}, "volume_per_formula_unit_A3": {"r²SCAN+rVV10": 34.69, "PBEsol": 34.73, "LDA": 33.81}, "mean_polar_shift_of_Ti_along_a_b_c_A": {"r²SCAN+rVV10": [-0.024, 0.031, 0.021], "PBEsol": [-0.026, 0.032, 0.02], "LDA": [-0.026, 0.027, 0.019]}, "polarisation_of_the_ions'_shifts_by_formal_charges_uC_per_cm2": {"r²SCAN+rVV10": 3.8, "PBEsol": 4.1, "LDA": 3.8}, "what_explains_them_in_r²SCAN+rVV10": {"by_element": {"Ti": {"mean_bond_A": 1.944, "shortest_bond_A": 1.789, "coordination": 5.8, "largest_shift_A": 0.27, "mean_PBEsol_born_charge_along_a_b_c_e": [6.39, 6.25, 5.58]}, "Ga": {"mean_bond_A": 1.896, "shortest_bond_A": 1.799, "coordination": 4.3, "largest_shift_A": 0.43, "mean_PBEsol_born_charge_along_a_b_c_e": [4.14, 3.58, 3.24]}, "O": {"largest_shift_A": 0.38, "mean_PBEsol_born_charge_along_a_b_c_e": [-3.21, -3.08, -2.77]}, "Cl": {"largest_shift_A": 0.6, "mean_PBEsol_born_charge_along_a_b_c_e": [-0.41, -1.83, -1.15]}}, "framework's_bonds": {"ideal": 96, "lost": 2, "new": 0}, "valence_edge": {"over_the_mean_potential_at_the_oxygen_cores_eV": 122.34, "elements'_shares": {"O": 0.96}}, "conduction_edge": {"over_the_mean_potential_at_the_oxygen_cores_eV": 124.91, "elements'_shares": {"Ti": 0.97}}}, "changes": {"from": "anatase TiO₂, stress-free", "1000 over the mean static permittivity": {"r²SCAN+rVV10": 1.5, "PBEsol": 1.7, "LDA": 1.6, "methods_agree_on_the_sign": "yes"}, "the permittivity between fields of ±1 MV/cm along the most polarisable axis": {"r²SCAN+rVV10": 0.5, "PBEsol": -0.6, "LDA": 1.7, "methods_agree_on_the_sign": "too close to tell"}, "the gap, in eV": {"r²SCAN+rVV10": 0.02, "PBEsol": 0.04, "LDA": 0.03, "HSE06": 0.02, "dielectric-dependent hybrid": 0.08, "methods_agree_on_the_sign": "too close to tell"}}, "r²SCAN+rVV10_structure": {"cell_A": [[7.518, -0.008, -0.023], [-0.008, 7.62, 0.005], [-0.029, 0.007, 9.687]], "fractional_positions": {"Ti": "0.9926 0.0013 0.0049; 0.2431 0.2835 0.5046; 0.9996 0.2505 0.2500; 0.2440 0.0039 0.7704; 0.9948 0.4975 0.0035; 0.9958 0.7511 0.2428; 0.2457 0.5237 0.7629; 0.5036 0.0009 0.0064; 0.7461 0.2511 0.5026; 0.5004 0.2528 0.2504; 0.7432 0.9989 0.7473; 0.5018 0.4963 0.0005; 0.7514 0.7455 0.4973; 0.5064 0.7462 0.2418; 0.7486 0.4998 0.7481", "Ga": "0.2491 0.7144 0.4651", "O": "0.0098 0.0021 0.2057; 0.2431 0.2422 0.6988; 0.0028 0.2431 0.4583; 0.2471 0.0102 0.9632; 0.9941 0.2508 0.0457; 0.2496 0.2683 0.2943; 0.9925 0.0049 0.7963; 0.9836 0.4987 0.2068; 0.2413 0.7567 0.7402; 0.9992 0.7531 0.4471; 0.2481 0.4979 0.9641; 0.2341 0.5102 0.5577; 0.9974 0.7508 0.0403; 0.2516 0.7308 0.2723; 0.9956 0.4929 0.7983; 0.4920 0.0014 0.2095; 0.7425 0.2482 0.7060; 0.5021 0.2839 0.4564; 0.7485 0.9999 0.9622; 0.7381 0.9985 0.5437; 0.5014 0.2495 0.0448; 0.7501 0.2378 0.2966; 0.5000 0.0038 0.8018; 0.5185 0.4974 0.2010; 0.7444 0.7490 0.7043; 0.5118 0.7047 0.4431; 0.7480 0.5016 0.9559; 0.7724 0.4981 0.5465; 0.4997 0.7503 0.0400; 0.7518 0.7670 0.2862; 0.4975 0.4956 0.7935", "Cl": "0.3248 0.9834 0.5212"}}, "notes_on_the_results": {"doubts": ["In r²SCAN+rVV10, PBEsol and the LDA the cell is polar, so its permittivity may be a frozen ferroelectric's, and far from that at room temperature."]}, "run_times": ["a search with the learned potential PET-MAD (48 atoms): 303 s on 16 vCPUs (AMD EPYC).", "a search with the learned potential PET-MAD (48 atoms): 271 s on 32 vCPUs (Intel Xeon).", "PBEsol relaxation in VASP, 3 runs (48 atoms): 351 to 645 s each on 32 vCPUs (AMD EPYC, Intel Xeon).", "PBEsol forces on displaced atoms in VASP, 11 runs (48 atoms): 2,075 to 2,882 s each on 32 vCPUs (AMD EPYC, Intel Xeon).", "r²SCAN+rVV10 relaxation in VASP (48 atoms): 1,248 s on 32 vCPUs (AMD EPYC).", "PBEsol permittivity and Born charges by perturbation theory in VASP, 2 runs (48 atoms): 1,672 to 1,929 s each on 32 vCPUs (AMD EPYC).", "r²SCAN+rVV10 forces on displaced atoms in VASP, 8 runs (48 atoms): 739 to 2,513 s each on 32 vCPUs (AMD EPYC, Intel Xeon).", "r²SCAN+rVV10 forces on a crystal that slides across the grid in VASP, 5 runs (48 atoms): 471 to 2,663 s each on 16 vCPUs (AMD EPYC, Intel Xeon).", "r²SCAN+rVV10 relaxation under constant forces in VASP, 3 runs (48 atoms): 1,032 to 1,774 s each on 32 vCPUs (AMD EPYC, Intel Xeon).", "r²SCAN+rVV10 levels on a fine mesh in VASP (48 atoms): 1,363 s on 32 vCPUs (Intel Xeon).", "PBEsol relaxation under constant forces in VASP, 2 runs (48 atoms): 272 to 281 s each on 32 vCPUs (Intel Xeon).", "PBEsol levels on a fine mesh in VASP, 2 runs (48 atoms): 1,003 to 1,241 s each on 32 vCPUs (Intel Xeon).", "LDA relaxation in VASP (48 atoms): 554 s on 32 vCPUs (AMD EPYC).", "LDA forces on displaced atoms in VASP, 7 runs (48 atoms): 173 to 1,771 s each on 32 vCPUs (AMD EPYC, Intel Xeon).", "LDA permittivity and Born charges by perturbation theory in VASP (48 atoms): 1,716 s on 32 vCPUs (AMD EPYC).", "LDA relaxation under constant forces in VASP, 2 runs (48 atoms): 351 to 399 s each on 32 vCPUs (AMD EPYC).", "LDA levels on a fine mesh in VASP (48 atoms): 801 s on 32 vCPUs (AMD EPYC).", "HSE06 single point in VASP (48 atoms): 1,517 s on 32 vCPUs (AMD EPYC).", "dielectric-dependent hybrid single point in VASP (48 atoms): 972 s on 32 vCPUs (Intel Xeon)."]}